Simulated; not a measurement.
{"material": "monolayer ZrNCl on Tl(10-10)", "family": "contacts to monolayer semiconductors", "design": {"channel": "ZrNCl", "contact": "Tl", "face": "(10-10)"}, "system": "monolayer ZrNCl on Tl(10-10)", "channel": "ZrNCl", "contact": "Tl", "contact_structure": "hcp", "contact_face": "(10-10)", "method": "One unstrained sheet on a slab of the contact, relaxed in r²SCAN+rVV10 by our DFT code, with 0.1 eV of Gaussian smearing, from a structure that the learned potential PET-MAD had chosen and relaxed. The free sheet's HSE06 band edges, with spin–orbit shifts from r²SCAN in VASP, are placed by the electrostatic potential at the sheet's innermost atoms. The values are the cells' weighted mean.", "check_against_measurements": {"summary": "Against published spectra of 18 monolayers on clean conductors (such as those of Bruix et al.), hole barriers were 0.20 eV off (root mean square, and 0.64 at worst), and the change from one channel to another 0.13 eV off, while three monolayer transistors' electron barriers (Xing et al. and Liu et al.) were 0.16 to 0.63 eV under the calculated ones. The change from one contact to another is much less sure: in those spectra it was 0.23 eV off, no better than predicting no change (0.20), and in devices, mostly of thicker flakes that were calculated as one sheet, it was 0.34 eV off against 0.42, a gain that rests on one laboratory's series, with only 5 of 14 large calculated changes measured at half their size or more. One more measured contact gave no result, as its relaxation didn't settle. A later comparison, with one spectrum each of MoSSe, WSSe, PtTe₂, phosphorene, arsenene and PbI₂ (such as that of Sakano et al.), was worse: their hole barriers were 0.38 eV off (0.73 for phosphorene), and a change of channel 0.41 eV, against 0.73 for predicting none. Beyond those, only the dichalcogenides of Mo and W, PtSe₂, InSe and GaSe were compared. The other properties, the metallic compounds and most of the other contacts weren't.", "properties": {"electron barrier": {"bar": "missed, with an error of 0.23 eV in a change of contact in spectra, against 0.20 for predicting no change, though it met the bar in devices and, over all the spectra, for a change of channel", "least_change_taken_as_resolved": "0.45 eV"}, "hole barrier": {"bar": "missed, with an error of 0.23 eV in a change of contact in spectra, against 0.20 for predicting no change, though it met the bar in devices and, over all the spectra, for a change of channel", "least_change_taken_as_resolved": "0.45 eV"}}, "failed": {"a barrier's change between two contacts, against spectra": "an error in a change of 0.23 eV, against a bar of 0.40 and 0.20 for predicting no change, though it beat that against devices"}}, "limits": "This is an ideal, clean and static contact to an undoped sheet, unlike a metal that is evaporated straight onto one. The free sheet's edges are moved rigidly, which leaves out the contact's screening of the gap and the mixing of their states. Barriers read from transistors can be far lower. Only pure Fe, Co and Ni have spin, and no charge density wave is looked for, though a contact's free top layer can relax into one. The sheet can shift one thin slab's work function by up to about 0.3 eV.", "definitions": "The electron barrier is the sheet's conduction edge less the Fermi level, and the hole barrier the Fermi level less its valence edge. The spacing is between the two facing planes of atoms. The work of separation parts the two without letting either relax.", "free_sheet": {"structure": "β", "lattice_A": [3.604, 3.604], "ionisation_energy_eV": 7.379, "electron_affinity_eV": 4.498}, "values": {"electron_barrier_eV": 0.137, "hole_barrier_eV": 2.744, "work_function_of_slab_underside_eV": 3.688, "vacuum_level_change_on_adding_sheet_eV": 1.017, "rigid_work_of_separation_J_per_m2": 0.324, "spacing_between_outer_planes_A": 3.055}, "cells": [{"contact_thickness": "6 planes", "contact_strains": [0.0216, -0.0419], "area_A2": 168.7, "weight": 0.5, "values": {"electron_barrier_eV": 0.144, "hole_barrier_eV": 2.737, "work_function_of_slab_underside_eV": 3.739, "vacuum_level_change_on_adding_sheet_eV": 0.974, "rigid_work_of_separation_J_per_m2": 0.309, "spacing_between_outer_planes_A": 3.056}, "largest_force_eV_per_A": 0.014, "structure_from_learned_potential": {"cell_A": [[0.0, 6.242, 0.0], [-27.027, -3.121, 0.0], [0.0, 0.0, 30.322]], "symbols": ["Zr", "Zr", "N", "N", "Cl", "Cl", "Zr", "Zr", "N", "N", "Cl", "Cl", "Zr", "Zr", "N", "N", "Cl", "Cl", "Zr", "Zr", "N", "N", "Cl", "Cl", "Zr", "Zr", "N", "N", "Cl", "Cl", "Zr", "Zr", "N", "N", "Cl", "Cl", "Zr", "Zr", "N", "N", "Cl", "Cl", "Zr", "Zr", "N", "N", "Cl", "Cl", "Zr", "Zr", "N", "N", "Cl", "Cl", "Zr", "Zr", "N", "N", "Cl", "Cl", "Zr", "Zr", "N", "N", "Cl", "Cl", "Zr", "Zr", "N", "N", "Cl", "Cl", "Zr", "Zr", "N", "N", "Cl", "Cl", "Zr", "Zr", "N", "N", "Cl", "Cl", "Zr", "Zr", "N", "N", "Cl", "Cl", "Tl", "Tl", "Tl", "Tl", "Tl", "Tl", "Tl", "Tl", "Tl", "Tl", "Tl", "Tl", "Tl", "Tl", "Tl", "Tl", "Tl", "Tl", "Tl", "Tl", "Tl", "Tl", "Tl", "Tl", "Tl", "Tl", "Tl", "Tl", "Tl", "Tl", "Tl", "Tl", "Tl", "Tl", "Tl", "Tl", "Tl", "Tl", "Tl", "Tl", "Tl", "Tl", "Tl", "Tl", "Tl", "Tl", "Tl", "Tl", "Tl", "Tl", "Tl", "Tl", "Tl", "Tl"], "positions_A": [[-32.51, 3.132, 21.525], [-30.707, 4.172, 18.915], [-32.509, 3.132, 19.335], [-30.707, 4.17, 21.061], [-32.514, 5.21, 23.322], [-32.506, 5.208, 17.061], [-28.905, 3.128, 21.522], [-27.115, 4.168, 18.907], [-28.91, 3.124, 19.331], [-27.105, 4.166, 21.053], [-28.904, 5.208, 23.319], [-28.912, 5.209, 17.041], [-30.708, 6.252, 21.525], [-28.912, 7.284, 18.913], [-30.712, 6.251, 19.334], [-28.906, 7.288, 21.058], [-30.709, 8.33, 23.322], [-30.723, 8.333, 17.059], [-25.301, 3.127, 21.51], [-23.508, 4.162, 18.895], [-25.31, 3.126, 19.319], [-23.501, 4.165, 21.04], [-25.298, 5.206, 23.308], [-25.324, 5.205, 17.041], [-27.102, 6.249, 21.516], [-25.305, 7.289, 18.902], [-27.106, 6.248, 19.327], [-25.301, 7.287, 21.047], [-27.1, 8.328, 23.314], [-27.121, 8.32, 17.053], [-21.697, 3.128, 21.498], [-19.897, 4.17, 18.886], [-21.699, 3.128, 19.307], [-19.897, 4.169, 21.031], [-21.697, 5.208, 23.297], [-21.713, 5.204, 17.026], [-23.499, 6.248, 21.504], [-21.708, 7.29, 18.888], [-23.505, 6.244, 19.312], [-21.7, 7.288, 21.034], [-23.497, 8.328, 23.303], [-23.513, 8.326, 17.024], [-18.095, 3.131, 21.494], [-16.295, 4.175, 18.886], [-18.095, 3.128, 19.302], [-16.296, 4.173, 21.032], [-18.1, 5.211, 23.294], [-18.095, 5.212, 17.016], [-19.897, 6.251, 21.495], [-18.097, 7.288, 18.884], [-19.901, 6.25, 19.303], [-18.097, 7.29, 21.03], [-19.899, 8.33, 23.294], [-19.902, 8.33, 17.019], [-14.494, 3.135, 21.501], [-12.686, 4.171, 18.898], [-14.491, 3.135, 19.31], [-12.692, 4.173, 21.044], [-14.503, 5.213, 23.3], [-14.476, 5.221, 17.03], [-16.294, 6.254, 21.496], [-14.485, 7.297, 18.893], [-16.289, 6.255, 19.304], [-14.492, 7.295, 21.038], [-16.302, 8.333, 23.295], [-16.285, 8.339, 17.021], [-10.889, 3.136, 21.514], [-9.079, 4.177, 18.911], [-10.883, 3.136, 19.324], [-9.086, 4.174, 21.056], [-10.899, 5.213, 23.312], [-10.871, 5.219, 17.045], [-12.692, 6.255, 21.507], [-10.887, 7.298, 18.904], [-12.686, 6.253, 19.317], [-10.89, 7.295, 21.05], [-12.702, 8.334, 23.306], [-12.682, 8.339, 17.027], [-7.285, 3.133, 21.523], [-5.487, 4.174, 18.916], [-7.283, 3.13, 19.333], [-5.483, 4.171, 21.062], [-7.291, 5.212, 23.321], [-7.283, 5.213, 17.043], [-9.088, 6.256, 21.519], [-7.284, 7.29, 18.914], [-9.086, 6.256, 19.329], [-7.285, 7.292, 21.06], [-9.096, 8.334, 23.317], [-9.078, 8.342, 17.055], [-2.975, 4.446, 14.005], [-0.009, 0.064, 14.01], [-6.069, 2.849, 13.993], [-9.017, 0.969, 14.008], [-15.047, 3.785, 14.058], [-12.092, -0.657, 14.027], [-18.046, 2.096, 14.072], [-21.016, 0.367, 14.05], [-23.99, -1.386, 14.049], [-26.995, 0.048, 13.107], [-24.021, 1.738, 13.129], [-3.035, 1.345, 13.119], [-5.996, -0.296, 13.122], [-12.044, 2.446, 13.13], [-9.084, 4.109, 13.103], [-15.071, 0.674, 13.078], [-18.033, -1.033, 13.125], [-21.021, 3.483, 13.079], [-1.502, 5.375, 10.95], [-25.526, -2.254, 10.95], [-4.505, 3.641, 10.95], [-7.508, 1.907, 10.95], [-13.514, -1.56, 10.95], [-10.511, 0.173, 10.95], [-16.517, 2.948, 10.95], [-19.52, 1.214, 10.95], [-22.523, -0.52, 10.95], [-25.526, 0.867, 10.089], [-22.523, 2.601, 10.089], [-1.502, 2.254, 10.089], [-4.505, 0.52, 10.089], [-10.511, 3.294, 10.089], [-7.508, 5.028, 10.089], [-13.514, 1.56, 10.089], [-16.517, -0.173, 10.089], [-19.52, -1.907, 10.089], [-27.027, -3.121, 7.974], [-24.024, -1.387, 7.974], [-3.003, 4.508, 7.974], [-6.006, 2.774, 7.974], [-12.012, -0.694, 7.974], [-9.009, 1.04, 7.974], [-15.015, 3.814, 7.974], [-18.018, 2.081, 7.974], [-21.021, 0.347, 7.974], [-24.024, 1.734, 7.0], [-21.021, 3.468, 7.0], [-27.027, 0.0, 7.0], [-3.003, 1.387, 7.0], [-9.009, 4.161, 7.0], [-6.006, -0.347, 7.0], [-12.012, 2.427, 7.0], [-15.015, 0.694, 7.0], [-18.018, -1.04, 7.0]]}, "structure_after_dft": {"cell_A": [[0.0, 6.242, 0.0], [-27.027, -3.121, 0.0], [0.0, 0.0, 30.322]], "symbols": ["Zr", "Zr", "N", "N", "Cl", "Cl", "Zr", "Zr", "N", "N", "Cl", "Cl", "Zr", "Zr", "N", "N", "Cl", "Cl", "Zr", "Zr", "N", "N", "Cl", "Cl", "Zr", "Zr", "N", "N", "Cl", "Cl", "Zr", "Zr", "N", "N", "Cl", "Cl", "Zr", "Zr", "N", "N", "Cl", "Cl", "Zr", "Zr", "N", "N", "Cl", "Cl", "Zr", "Zr", "N", "N", "Cl", "Cl", "Zr", "Zr", "N", "N", "Cl", "Cl", "Zr", "Zr", "N", "N", "Cl", "Cl", "Zr", "Zr", "N", "N", "Cl", "Cl", "Zr", "Zr", "N", "N", "Cl", "Cl", "Zr", "Zr", "N", "N", "Cl", "Cl", "Zr", "Zr", "N", "N", "Cl", "Cl", "Tl", "Tl", "Tl", "Tl", "Tl", "Tl", "Tl", "Tl", "Tl", "Tl", "Tl", "Tl", "Tl", "Tl", "Tl", "Tl", "Tl", "Tl", "Tl", "Tl", "Tl", "Tl", "Tl", "Tl", "Tl", "Tl", "Tl", "Tl", "Tl", "Tl", "Tl", "Tl", "Tl", "Tl", "Tl", "Tl", "Tl", "Tl", "Tl", "Tl", "Tl", "Tl", "Tl", "Tl", "Tl", "Tl", "Tl", "Tl", "Tl", "Tl", "Tl", "Tl", "Tl", "Tl"], "positions_A": [[-32.513, 3.129, 21.559], [-30.71, 4.168, 18.955], [-32.511, 3.128, 19.384], [-30.708, 4.167, 21.109], [-32.515, 5.208, 23.362], [-32.5, 5.198, 17.118], [-28.904, 3.124, 21.552], [-27.118, 4.164, 18.937], [-28.913, 3.122, 19.375], [-27.103, 4.163, 21.091], [-28.896, 5.204, 23.356], [-28.923, 5.202, 17.088], [-30.709, 6.248, 21.559], [-28.914, 7.283, 18.947], [-30.713, 6.248, 19.382], [-28.906, 7.285, 21.102], [-30.705, 8.327, 23.362], [-30.727, 8.335, 17.116], [-25.298, 3.123, 21.527], [-23.513, 4.161, 18.908], [-25.313, 3.123, 19.348], [-23.5, 4.164, 21.062], [-25.285, 5.204, 23.332], [-25.341, 5.205, 17.081], [-27.101, 6.244, 21.542], [-25.312, 7.284, 18.922], [-27.112, 6.243, 19.366], [-25.301, 7.284, 21.076], [-27.089, 8.325, 23.346], [-27.129, 8.309, 17.099], [-21.696, 3.126, 21.5], [-19.901, 4.169, 18.887], [-21.704, 3.126, 19.322], [-19.898, 4.169, 21.04], [-21.688, 5.207, 23.307], [-21.721, 5.196, 17.054], [-23.497, 6.245, 21.513], [-21.711, 7.288, 18.895], [-23.509, 6.242, 19.333], [-21.7, 7.287, 21.049], [-23.485, 8.326, 23.319], [-23.524, 8.324, 17.05], [-18.098, 3.13, 21.489], [-16.294, 4.175, 18.887], [-18.096, 3.129, 19.309], [-16.298, 4.174, 21.04], [-18.098, 5.212, 23.296], [-18.096, 5.213, 17.028], [-19.897, 6.249, 21.492], [-18.098, 7.289, 18.885], [-19.903, 6.25, 19.312], [-18.099, 7.292, 21.037], [-19.892, 8.33, 23.299], [-19.911, 8.335, 17.043], [-14.499, 3.135, 21.501], [-12.683, 4.174, 18.908], [-14.49, 3.137, 19.321], [-12.696, 4.176, 21.062], [-14.509, 5.216, 23.307], [-14.472, 5.228, 17.054], [-16.298, 6.254, 21.492], [-14.484, 7.298, 18.896], [-16.291, 6.256, 19.314], [-14.496, 7.296, 21.05], [-16.304, 8.335, 23.299], [-16.278, 8.334, 17.045], [-10.897, 3.135, 21.528], [-9.078, 4.176, 18.938], [-10.883, 3.136, 19.352], [-9.09, 4.174, 21.093], [-10.91, 5.215, 23.333], [-10.853, 5.214, 17.085], [-12.698, 6.256, 21.513], [-10.882, 7.298, 18.923], [-12.684, 6.255, 19.335], [-10.894, 7.296, 21.078], [-12.711, 8.337, 23.32], [-12.67, 8.34, 17.051], [-7.29, 3.131, 21.553], [-5.485, 4.171, 18.954], [-7.283, 3.129, 19.376], [-5.485, 4.169, 21.109], [-7.297, 5.211, 23.357], [-7.274, 5.211, 17.088], [-9.094, 6.255, 21.542], [-7.281, 7.29, 18.948], [-9.084, 6.256, 19.365], [-7.288, 7.292, 21.104], [-9.105, 8.334, 23.347], [-9.069, 8.348, 17.099], [-2.934, 4.409, 14.013], [-0.029, 0.117, 13.998], [-6.082, 2.876, 13.989], [-8.977, 0.905, 14.008], [-15.013, 3.742, 14.028], [-12.09, -0.657, 14.018], [-18.035, 2.083, 14.043], [-21.023, 0.386, 14.024], [-23.972, -1.416, 14.032], [-26.955, 0.082, 13.022], [-24.024, 1.726, 13.037], [-3.049, 1.328, 13.031], [-5.958, -0.288, 13.03], [-12.022, 2.431, 13.035], [-9.102, 4.065, 13.025], [-15.074, 0.64, 13.013], [-18.027, -1.045, 13.037], [-21.001, 3.495, 13.012], [-1.502, 5.375, 10.983], [-25.526, -2.254, 10.983], [-4.505, 3.641, 10.983], [-7.508, 1.907, 10.983], [-13.514, -1.56, 10.983], [-10.511, 0.173, 10.983], [-16.517, 2.948, 10.983], [-19.52, 1.214, 10.983], [-22.523, -0.52, 10.983], [-25.526, 0.867, 9.971], [-22.523, 2.601, 9.971], [-1.502, 2.254, 9.971], [-4.505, 0.52, 9.971], [-10.511, 3.294, 9.971], [-7.508, 5.028, 9.971], [-13.514, 1.56, 9.971], [-16.517, -0.173, 9.971], [-19.52, -1.907, 9.971], [-27.027, -3.121, 7.959], [-24.024, -1.387, 7.959], [-3.003, 4.508, 7.959], [-6.006, 2.774, 7.959], [-12.012, -0.694, 7.959], [-9.009, 1.04, 7.959], [-15.015, 3.814, 7.959], [-18.018, 2.081, 7.959], [-21.021, 0.347, 7.959], [-24.024, 1.734, 6.93], [-21.021, 3.468, 6.93], [-27.027, 0.0, 6.93], [-3.003, 1.387, 6.93], [-9.009, 4.161, 6.93], [-6.006, -0.347, 6.93], [-12.012, 2.427, 6.93], [-15.015, 0.694, 6.93], [-18.018, -1.04, 6.93]]}}, {"contact_thickness": "8 planes", "contact_strains": [0.0216, -0.0419], "area_A2": 168.7, "weight": 0.5, "values": {"electron_barrier_eV": 0.13, "hole_barrier_eV": 2.751, "work_function_of_slab_underside_eV": 3.638, "vacuum_level_change_on_adding_sheet_eV": 1.059, "rigid_work_of_separation_J_per_m2": 0.34, "spacing_between_outer_planes_A": 3.054}, "largest_force_eV_per_A": 0.03, "structure_from_learned_potential": {"cell_A": [[0.0, 6.242, 0.0], [-27.027, -3.121, 0.0], [0.0, 0.0, 33.683]], "symbols": ["Zr", "Zr", "N", "N", "Cl", "Cl", "Zr", "Zr", "N", "N", "Cl", "Cl", "Zr", "Zr", "N", "N", "Cl", "Cl", "Zr", "Zr", "N", "N", "Cl", "Cl", "Zr", "Zr", "N", "N", "Cl", "Cl", "Zr", "Zr", "N", "N", "Cl", "Cl", "Zr", "Zr", "N", "N", "Cl", "Cl", "Zr", "Zr", "N", "N", "Cl", "Cl", "Zr", "Zr", "N", "N", "Cl", "Cl", "Zr", "Zr", "N", "N", "Cl", "Cl", "Zr", "Zr", "N", "N", "Cl", "Cl", "Zr", "Zr", "N", "N", "Cl", "Cl", "Zr", "Zr", "N", "N", "Cl", "Cl", "Zr", "Zr", "N", "N", "Cl", "Cl", "Zr", "Zr", "N", "N", "Cl", "Cl", "Tl", "Tl", "Tl", "Tl", "Tl", "Tl", "Tl", "Tl", "Tl", "Tl", "Tl", "Tl", "Tl", "Tl", "Tl", "Tl", "Tl", "Tl", "Tl", "Tl", "Tl", "Tl", "Tl", "Tl", "Tl", "Tl", "Tl", "Tl", "Tl", "Tl", "Tl", "Tl", "Tl", "Tl", "Tl", "Tl", "Tl", "Tl", "Tl", "Tl", "Tl", "Tl", "Tl", "Tl", "Tl", "Tl", "Tl", "Tl", "Tl", "Tl", "Tl", "Tl", "Tl", "Tl", "Tl", "Tl", "Tl", "Tl", "Tl", "Tl", "Tl", "Tl", "Tl", "Tl", "Tl", "Tl", "Tl", "Tl", "Tl", "Tl", "Tl", "Tl"], "positions_A": [[-32.509, 3.132, 24.885], [-30.707, 4.171, 22.276], [-32.509, 3.131, 22.697], [-30.706, 4.168, 24.422], [-32.513, 5.21, 26.683], [-32.505, 5.207, 20.424], [-28.904, 3.126, 24.88], [-27.115, 4.166, 22.264], [-28.91, 3.122, 22.691], [-27.104, 4.165, 24.41], [-28.902, 5.206, 26.678], [-28.915, 5.206, 20.402], [-30.707, 6.25, 24.885], [-28.912, 7.282, 22.272], [-30.712, 6.249, 22.696], [-28.905, 7.285, 24.418], [-30.707, 8.328, 26.682], [-30.723, 8.332, 20.422], [-25.3, 3.126, 24.866], [-23.509, 4.16, 22.248], [-25.309, 3.124, 22.676], [-23.5, 4.162, 24.393], [-25.295, 5.204, 26.664], [-25.327, 5.204, 20.397], [-27.101, 6.247, 24.874], [-25.306, 7.286, 22.257], [-27.107, 6.245, 22.685], [-25.299, 7.285, 24.403], [-27.097, 8.326, 26.671], [-27.123, 8.317, 20.41], [-21.696, 3.127, 24.85], [-19.897, 4.169, 22.238], [-21.7, 3.126, 22.66], [-19.896, 4.168, 24.382], [-21.696, 5.207, 26.649], [-21.713, 5.202, 20.379], [-23.497, 6.246, 24.858], [-21.708, 7.288, 22.24], [-23.504, 6.242, 22.667], [-21.7, 7.287, 24.386], [-23.494, 8.326, 26.656], [-23.516, 8.324, 20.379], [-18.095, 3.13, 24.845], [-16.294, 4.175, 22.238], [-18.094, 3.128, 22.654], [-16.296, 4.173, 24.384], [-18.101, 5.211, 26.645], [-18.094, 5.212, 20.369], [-19.896, 6.25, 24.846], [-18.096, 7.287, 22.235], [-19.9, 6.249, 22.655], [-18.096, 7.289, 24.381], [-19.898, 8.329, 26.645], [-19.902, 8.331, 20.373], [-14.494, 3.135, 24.855], [-12.684, 4.171, 22.253], [-14.489, 3.136, 22.664], [-12.691, 4.173, 24.399], [-14.504, 5.213, 26.653], [-14.474, 5.222, 20.385], [-16.294, 6.254, 24.848], [-14.483, 7.298, 22.246], [-16.288, 6.255, 22.657], [-14.492, 7.295, 24.391], [-16.303, 8.333, 26.647], [-16.282, 8.338, 20.376], [-10.889, 3.136, 24.871], [-9.078, 4.177, 22.269], [-10.882, 3.136, 22.682], [-9.085, 4.174, 24.415], [-10.901, 5.214, 26.668], [-10.867, 5.219, 20.404], [-12.692, 6.256, 24.862], [-10.886, 7.299, 22.261], [-12.685, 6.254, 22.673], [-10.89, 7.296, 24.407], [-12.704, 8.335, 26.661], [-12.678, 8.339, 20.384], [-7.285, 3.133, 24.883], [-5.486, 4.173, 22.276], [-7.282, 3.13, 22.694], [-5.483, 4.171, 24.422], [-7.292, 5.212, 26.681], [-7.282, 5.212, 20.404], [-9.088, 6.256, 24.878], [-7.282, 7.29, 22.273], [-9.085, 6.256, 22.689], [-7.284, 7.292, 24.42], [-9.097, 8.334, 26.675], [-9.075, 8.344, 20.414], [-2.951, 4.466, 17.352], [0.015, 0.086, 17.363], [-6.056, 2.861, 17.335], [-9.001, 0.969, 17.352], [-15.031, 3.788, 17.4], [-12.081, -0.653, 17.37], [-18.029, 2.104, 17.411], [-20.996, 0.381, 17.395], [-23.969, -1.364, 17.395], [-26.957, 0.073, 16.37], [-23.982, 1.765, 16.379], [-3.0, 1.371, 16.37], [-5.968, -0.283, 16.375], [-12.029, 2.45, 16.381], [-9.068, 4.114, 16.364], [-15.052, 0.681, 16.336], [-18.01, -1.023, 16.376], [-20.992, 3.501, 16.336], [-1.502, 5.375, 14.28], [-25.526, -2.254, 14.28], [-4.505, 3.641, 14.28], [-7.508, 1.907, 14.28], [-13.514, -1.56, 14.28], [-10.511, 0.173, 14.28], [-16.517, 2.948, 14.28], [-19.52, 1.214, 14.28], [-22.523, -0.52, 14.28], [-25.526, 0.867, 13.232], [-22.523, 2.601, 13.232], [-1.502, 2.254, 13.232], [-4.505, 0.52, 13.232], [-10.511, 3.294, 13.232], [-7.508, 5.028, 13.232], [-13.514, 1.56, 13.232], [-16.517, -0.173, 13.232], [-19.52, -1.907, 13.232], [-27.027, -3.121, 11.22], [-24.024, -1.387, 11.22], [-3.003, 4.508, 11.22], [-6.006, 2.774, 11.22], [-12.012, -0.694, 11.22], [-9.009, 1.04, 11.22], [-15.015, 3.814, 11.22], [-18.018, 2.081, 11.22], [-21.021, 0.347, 11.22], [-24.024, 1.734, 10.116], [-21.021, 3.468, 10.116], [-27.027, 0.0, 10.116], [-3.003, 1.387, 10.116], [-9.009, 4.161, 10.116], [-6.006, -0.347, 10.116], [-12.012, 2.427, 10.116], [-15.015, 0.694, 10.116], [-18.018, -1.04, 10.116], [-25.526, -2.254, 8.105], [-22.523, -0.52, 8.105], [-1.502, 5.375, 8.105], [-4.505, 3.641, 8.105], [-10.511, 0.173, 8.105], [-7.508, 1.907, 8.105], [-13.514, -1.56, 8.105], [-16.517, 2.948, 8.105], [-19.52, 1.214, 8.105], [-22.523, 2.601, 7.0], [-19.52, -1.907, 7.0], [-25.526, 0.867, 7.0], [-1.502, 2.254, 7.0], [-7.508, 5.028, 7.0], [-4.505, 0.52, 7.0], [-10.511, 3.294, 7.0], [-13.514, 1.56, 7.0], [-16.517, -0.173, 7.0]]}, "structure_after_dft": {"cell_A": [[0.0, 6.242, 0.0], [-27.027, -3.121, 0.0], [0.0, 0.0, 33.683]], "symbols": ["Zr", "Zr", "N", "N", "Cl", "Cl", "Zr", "Zr", "N", "N", "Cl", "Cl", "Zr", "Zr", "N", "N", "Cl", "Cl", "Zr", "Zr", "N", "N", "Cl", "Cl", "Zr", "Zr", "N", "N", "Cl", "Cl", "Zr", "Zr", "N", "N", "Cl", "Cl", "Zr", "Zr", "N", "N", "Cl", "Cl", "Zr", "Zr", "N", "N", "Cl", "Cl", "Zr", "Zr", "N", "N", "Cl", "Cl", "Zr", "Zr", "N", "N", "Cl", "Cl", "Zr", "Zr", "N", "N", "Cl", "Cl", "Zr", "Zr", "N", "N", "Cl", "Cl", "Zr", "Zr", "N", "N", "Cl", "Cl", "Zr", "Zr", "N", "N", "Cl", "Cl", "Zr", "Zr", "N", "N", "Cl", "Cl", "Tl", "Tl", "Tl", "Tl", "Tl", "Tl", "Tl", "Tl", "Tl", "Tl", "Tl", "Tl", "Tl", "Tl", "Tl", "Tl", "Tl", "Tl", "Tl", "Tl", "Tl", "Tl", "Tl", "Tl", "Tl", "Tl", "Tl", "Tl", "Tl", "Tl", "Tl", "Tl", "Tl", "Tl", "Tl", "Tl", "Tl", "Tl", "Tl", "Tl", "Tl", "Tl", "Tl", "Tl", "Tl", "Tl", "Tl", "Tl", "Tl", "Tl", "Tl", "Tl", "Tl", "Tl", "Tl", "Tl", "Tl", "Tl", "Tl", "Tl", "Tl", "Tl", "Tl", "Tl", "Tl", "Tl", "Tl", "Tl", "Tl", "Tl", "Tl", "Tl"], "positions_A": [[-32.512, 3.129, 24.818], [-30.71, 4.168, 22.214], [-32.51, 3.128, 22.642], [-30.706, 4.167, 24.367], [-32.513, 5.208, 26.621], [-32.501, 5.198, 20.373], [-28.902, 3.124, 24.808], [-27.118, 4.164, 22.192], [-28.912, 3.122, 22.63], [-27.101, 4.163, 24.344], [-28.892, 5.204, 26.612], [-28.925, 5.202, 20.339], [-30.706, 6.248, 24.817], [-28.915, 7.283, 22.204], [-30.712, 6.248, 22.638], [-28.904, 7.285, 24.357], [-30.702, 8.326, 26.619], [-30.728, 8.334, 20.37], [-25.296, 3.123, 24.779], [-23.512, 4.161, 22.161], [-25.312, 3.123, 22.599], [-23.498, 4.164, 24.311], [-25.281, 5.204, 26.584], [-25.342, 5.205, 20.329], [-27.098, 6.244, 24.796], [-25.313, 7.285, 22.176], [-27.112, 6.243, 22.618], [-25.299, 7.284, 24.328], [-27.085, 8.325, 26.599], [-27.132, 8.309, 20.35], [-21.694, 3.126, 24.749], [-19.9, 4.17, 22.136], [-21.704, 3.126, 22.569], [-19.897, 4.17, 24.286], [-21.684, 5.208, 26.555], [-21.722, 5.198, 20.299], [-23.494, 6.245, 24.763], [-21.71, 7.288, 22.146], [-23.508, 6.243, 22.582], [-21.698, 7.287, 24.296], [-23.481, 8.327, 26.568], [-23.526, 8.324, 20.296], [-18.096, 3.131, 24.736], [-16.291, 4.176, 22.136], [-18.095, 3.131, 22.554], [-16.297, 4.174, 24.287], [-18.098, 5.213, 26.543], [-18.094, 5.214, 20.27], [-19.895, 6.25, 24.739], [-18.096, 7.29, 22.134], [-19.902, 6.251, 22.557], [-18.097, 7.293, 24.283], [-19.89, 8.331, 26.546], [-19.911, 8.336, 20.286], [-14.498, 3.136, 24.751], [-12.68, 4.174, 22.163], [-14.487, 3.138, 22.57], [-12.695, 4.176, 24.315], [-14.511, 5.216, 26.557], [-14.466, 5.228, 20.301], [-16.297, 6.255, 24.74], [-14.481, 7.298, 22.148], [-16.289, 6.256, 22.56], [-14.496, 7.297, 24.299], [-16.305, 8.336, 26.547], [-16.275, 8.335, 20.289], [-10.896, 3.135, 24.784], [-9.075, 4.176, 22.198], [-10.881, 3.136, 22.606], [-9.09, 4.174, 24.35], [-10.912, 5.215, 26.588], [-10.849, 5.214, 20.336], [-12.698, 6.256, 24.766], [-10.88, 7.298, 22.18], [-12.682, 6.256, 22.586], [-10.893, 7.296, 24.332], [-12.713, 8.337, 26.572], [-12.664, 8.34, 20.299], [-7.289, 3.131, 24.812], [-5.485, 4.17, 22.215], [-7.281, 3.129, 22.634], [-5.484, 4.168, 24.368], [-7.297, 5.21, 26.615], [-7.272, 5.21, 20.343], [-9.094, 6.255, 24.8], [-7.279, 7.29, 22.209], [-9.082, 6.256, 22.622], [-7.287, 7.292, 24.362], [-9.106, 8.334, 26.604], [-9.065, 8.347, 20.354], [-2.946, 4.444, 17.281], [-0.0, 0.064, 17.251], [-6.049, 2.838, 17.244], [-8.992, 0.966, 17.258], [-15.018, 3.775, 17.277], [-12.07, -0.656, 17.272], [-18.028, 2.089, 17.285], [-21.013, 0.374, 17.272], [-23.981, -1.402, 17.278], [-26.981, 0.044, 16.404], [-24.018, 1.729, 16.426], [-3.018, 1.351, 16.423], [-5.969, -0.309, 16.423], [-12.011, 2.446, 16.425], [-9.056, 4.115, 16.412], [-15.047, 0.669, 16.393], [-18.018, -1.037, 16.426], [-21.006, 3.488, 16.394], [-1.502, 5.375, 14.285], [-25.526, -2.254, 14.285], [-4.505, 3.641, 14.285], [-7.508, 1.907, 14.285], [-13.514, -1.56, 14.285], [-10.511, 0.173, 14.285], [-16.517, 2.948, 14.285], [-19.52, 1.214, 14.285], [-22.523, -0.52, 14.285], [-25.526, 0.867, 13.348], [-22.523, 2.601, 13.348], [-1.502, 2.254, 13.348], [-4.505, 0.52, 13.348], [-10.511, 3.294, 13.348], [-7.508, 5.028, 13.348], [-13.514, 1.56, 13.348], [-16.517, -0.173, 13.348], [-19.52, -1.907, 13.348], [-27.027, -3.121, 11.288], [-24.024, -1.387, 11.288], [-3.003, 4.508, 11.288], [-6.006, 2.774, 11.288], [-12.012, -0.694, 11.288], [-9.009, 1.04, 11.288], [-15.015, 3.814, 11.288], [-18.018, 2.081, 11.288], [-21.021, 0.347, 11.288], [-24.024, 1.734, 10.321], [-21.021, 3.468, 10.321], [-27.027, 0.0, 10.321], [-3.003, 1.387, 10.321], [-9.009, 4.161, 10.321], [-6.006, -0.347, 10.321], [-12.012, 2.427, 10.321], [-15.015, 0.694, 10.321], [-18.018, -1.04, 10.321], [-25.526, -2.254, 8.265], [-22.523, -0.52, 8.265], [-1.502, 5.375, 8.265], [-4.505, 3.641, 8.265], [-10.511, 0.173, 8.265], [-7.508, 1.907, 8.265], [-13.514, -1.56, 8.265], [-16.517, 2.948, 8.265], [-19.52, 1.214, 8.265], [-22.523, 2.601, 7.326], [-19.52, -1.907, 7.326], [-25.526, 0.867, 7.326], [-1.502, 2.254, 7.326], [-7.508, 5.028, 7.326], [-4.505, 0.52, 7.326], [-10.511, 3.294, 7.326], [-13.514, 1.56, 7.326], [-16.517, -0.173, 7.326]]}}], "notes_on_the_results": {"notes": ["in the slab's own method the sheet's conduction edge lies at −0.12 eV from the Fermi level, so with 0.1 eV of smearing electrons enter that band and hold the Fermi level there; the electron barrier uses HSE06's edge with its spin–orbit shift, which lies at +0.26 eV from that one"]}, "run_times": ["starting structure from the learned potential PET-MAD, 2 runs (144 to 162 atoms): 85 to 91 s each on 16 vCPUs (AMD EPYC).", "r²SCAN+rVV10 relaxation in our DFT code, 2 runs (144 to 162 atoms): 1,102 to 1,720 s each on 60 vCPUs (Intel Xeon).", "r²SCAN+rVV10 single point in our DFT code, 2 runs (144 to 162 atoms): 350 to 363 s each on 60 vCPUs (Intel Xeon).", "r²SCAN+rVV10 single points on the whole and its two parts in our DFT code, 2 runs (144 to 162 atoms): 397 to 609 s each on 60 vCPUs (AMD EPYC)."]}